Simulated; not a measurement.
{"formula": "AgAlF5", "space_group": "Immm", "property": "lattice thermal conductivity", "of": {"temperature_K": 300}, "method": {"name": "harmonic phonons by finite displacements in r²SCAN", "program": "Our DFT code for the forces and phonopy 4.13 for the interpolation, with our own scripts for the force constants and sums", "known_error": "In our tests of r²SCAN, 11 of 136 crystals with a measured structure had an imaginary mode, and in 7 crystals whose lowest mode was at 20i to 73i cm⁻¹, VASP's lay within 9 cm⁻¹ of it."}, "notes": ["Its magnetic state has less symmetry than its space group, as has any distortion that comes with it, which can split modes, and where it makes two kinds of one named point, the softer is listed.", "Wavevectors q are in the reciprocal axes of the conventional cell.", "The remaining notes are on the crystal's structure and ground state.", "r²SCAN can choose the wrong magnetic order, or give one to a crystal that really has none."], "caution": "The crystal's structure or ground state is in some doubt; see the notes after the results.", "structure": {"cell": {"a": 3.649, "b": 6.439, "c": 7.669}, "sites": [["Ag", "2a", 0, 0, 0], ["Al", "2c", 0.5, 0.5, 0], ["F", "2d", 0.5, 0, 0.5], ["F", "4h", 0, 0.279, 0.5], ["F", "4i", 0, 0, 0.2656]], "relaxed_in": "r²SCAN", "starting_structure": "a calculated one from the Alexandria database"}, "values": {"conductivity_W_per_m_K": null}, "ground_state": {"method": "r²SCAN", "program": "our DFT code", "energy_above_hull_meV_per_atom": 61, "magnetic_order": "antiferromagnetic"}, "notes_on_the_results": {"notes": ["No conductivity was calculated, since the Boltzmann equation needs every phonon to be real.", "There are imaginary modes at 4 of the 6 wavevectors that were calculated. The lowest calculated mode is 122i cm⁻¹ at q = (0, 1/2, 1/2). It has 82% of its kinetic energy on F and 18% on Al, and moves the atoms mostly along a. F moves furthest. So the crystal would distort at 0 K, unless zero-point motion prevents it. Heat can make such a structure stable, which harmonic phonons can't show.", "The remaining notes are on the crystal's structure and ground state.", "Without a U, the gap in r²SCAN of a compound with moments on an open d shell can be several times too narrow."]}, "run_times": {"this_property": ["Our DFT code, r²SCAN single point, 71 runs (spin-polarised): from 15 s (14 atoms, 320 k-points) to 58 s (28 atoms, 160 k-points) on 16 vCPUs, summing to 37 min.", "Our DFT code, PBEsol+U single point, 4 runs (14 atoms, spin-polarised): from 6 s (32 k-points, light settings) to 8 s (54 k-points) on 4 vCPUs (AMD EPYC), summing to 29 s.", "Our DFT code, PBEsol+U single point (14 atoms, 200 k-points, spin-polarised): 9 s on 16 vCPUs (AMD EPYC).", "Our DFT code, PBEsol+U search for the lowest filling of the orbitals, 2 runs (14 atoms, 18 k-points, spin-polarised, light settings): 4 to 10 s each on 4 vCPUs (AMD EPYC).", "Our DFT code, PBEsol+U relaxation (14 atoms, 54 k-points, spin-polarised, 11 steps): 17 s on 16 vCPUs (AMD EPYC).", "Our DFT code, PBEsol+U single point with band energies, 2 runs (14 atoms, 200 k-points, spin-polarised): 11 s (bands at 70 k-points) and 16 s (bands at 91 k-points) on 16 vCPUs.", "Our DFT code, PBEsol+U DFPT permittivity and Born charges with their ground state (14 atoms, 75 k-points, further k-points of its own for the field's response, spin-polarised): 22 s on 16 vCPUs (AMD EPYC).", "phonopy, phonon spectrum and thermal properties from given force constants (7 atoms): 3 s on 4 vCPUs (Intel Xeon).", "phonopy, phonon density of states from given force constants (7 atoms): 3 s on 4 vCPUs (Intel Xeon).", "Together these used 10 vCPU-hours."]}}